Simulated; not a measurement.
{"material": "amorphous Si₁₃Se₈₇", "family": "selector and phase-change alloys", "design": {"base": "Se", "second": "Si", "second_percent": 13, "third": null, "third_percent": 0, "fourth": null, "fourth_percent": 0}, "nominal_atomic_percent": {"Se": 87.0, "Si": 13.0}, "method": "One cell of this glass, which learned potentials quenched from the melt and DFT then relaxed. One cell's values scatter about the glass's. The melts were cooled under a load, which was chosen to bring six trial glasses near their measured densities. So fast a quench leaves more disorder than a real glass has, and the composition may really crystallise or unmix. VASP then calculated the cells in r²SCAN+rVV10 at one k-point, without spin. A cell counts as relaxed if no force is over 0.15 eV/Å. A learned potential proposes how the ions follow a strain or a field, and directions in which it slides are pinned. That can leave one cell's modulus a fifth too high. The moduli are Voigt's averages, an upper bound. Neighbours are counted within 0.4 Å of the sum of their covalent radii but not across four-membered rings, and their means are over the atoms. The mean bond length averages each kind of bond's median. The formation energy is from the elements' crystals and molecules, whose runs had their own cutoff and k-meshes, with no correction. The electrons' responses are plain r²SCAN's. The spectrum is of independent electrons on a finer mesh, with the empty bands raised by HSE06's shift. Tauc's line is fitted where α is 100,000 to 400,000 per cm. The index is at 1550 nm, from that spectrum alone. The index leaves out the defects' absorption, below the Tauc gap or under 0.25 eV in r²SCAN. A nearly gapless cell's index can be a fifth from the others'.", "check_against_measurements": {"summary": "Against measurements on chalcogenide films and glasses, this method's mean error, and its root-mean-square error in a change, were: density 3% low and 4% (32 cases, and 1 with no value); Young's modulus 14% low and 20% (32 cases); index 7% high and 11% (18 cases); dielectric constant κ 4% high and 24% (8 cases, and 2 with no value); Tauc gap 22% low and 29% (27 cases). Over amorphous materials of all sorts, they were 1% high and 2% for 50 bond lengths, and 1% high and 13% for 53 coordination numbers. Between like materials the Tauc gap did no better than predicting no change. There were too few cases to judge dielectric constant κ. No formation energy or thermal conductivity was compared.", "properties": {"density": {"bar": "met", "least_change_taken_as_resolved": "10%"}, "Young's modulus": {"bar": "missed, with an error in a change of 20%, against a bar of 13% and 44% for predicting no change", "least_change_taken_as_resolved": "22%"}, "refractive index": {"bar": "missed, with an error in a change of 11%, against a bar of 3.5% and 22% for predicting no change", "least_change_taken_as_resolved": "13%"}, "mean bond length": {"bar": "missed, with an error in a change of 2.7% among films, against a bar of 2% and 22% for predicting no change", "least_change_taken_as_resolved": "4%"}, "mean coordination number": {"bar": "missed, with an error in a change of 13% (15% among films), against a bar of 10% and 69% for predicting no change", "least_change_taken_as_resolved": "17%"}}, "failed": {"Tauc gap, between like materials": "an error in a change of 29%, against a bar of 9% and 24% for predicting no change"}}, "atoms_in_the_cell": {"Se": 87, "Si": 13}, "density_g_per_cm3": 3.977, "youngs_modulus_gpa": 11.764, "mean_coordination": 2.26, "mean_bond_length_angstrom": 2.326, "formation_energy_ev_per_atom": -0.11, "static_dielectric_constant": 7.245, "refractive_index": 2.453, "tauc_gap_ev": 1.408, "bulk_modulus_gpa": 11.508, "shear_modulus_gpa": 4.424, "electronic_dielectric_constant": 6.12, "hse06_gap_between_levels_at_gamma_ev": 1.823, "failures": [], "structure_from_the_learned_potential": {"cubic_cell_side_angstrom": 14.395, "positions_angstrom": {"Se": [[3.571, 9.309, 2.163], [13.907, 2.866, 5.56], [10.454, 13.717, 1.505], [0.758, 3.963, 7.21], [3.61, 8.632, 11.698], [2.087, 12.274, 5.262], [5.876, 0.331, 4.245], [4.528, 4.349, 7.216], [9.543, 7.0, 3.48], [5.098, 10.329, 0.646], [8.347, 9.857, 7.412], [6.856, 13.174, 2.684], [7.4, 8.169, 12.875], [0.566, 6.494, 10.312], [8.744, 12.073, 8.243], [6.688, 12.721, 7.272], [5.958, 1.042, 13.712], [6.278, 6.911, 1.759], [6.567, 9.575, 4.447], [7.474, 6.559, 6.687], [11.044, 13.705, 12.054], [7.469, 0.543, 9.836], [12.404, 9.52, 14.224], [2.472, 4.128, 3.795], [9.506, 14.131, 5.064], [1.745, 2.18, 8.366], [2.92, 10.08, 5.331], [12.518, 11.956, 6.649], [11.726, 10.791, 3.104], [5.092, 2.111, 6.831], [10.567, 2.473, 13.584], [0.378, 13.334, 11.529], [1.262, 0.633, 0.651], [6.728, 4.353, 4.063], [12.859, 14.274, 6.712], [13.596, 7.592, 8.78], [9.873, 8.1, 10.179], [6.51, 11.762, 11.705], [6.04, 6.144, 10.241], [4.758, 8.752, 8.156], [0.338, 11.579, 1.824], [11.562, 5.422, 6.525], [11.039, 0.837, 7.906], [1.825, 11.503, 0.056], [0.696, 11.179, 12.434], [11.372, 4.978, 11.182], [10.011, 10.418, 4.725], [14.03, 4.163, 13.455], [3.38, 11.735, 9.818], [4.02, 6.897, 4.79], [2.573, 13.638, 8.669], [11.223, 11.53, 11.282], [12.379, 2.583, 2.183], [7.771, 13.698, 11.915], [2.891, 1.535, 11.688], [1.004, 2.376, 10.657], [1.314, 2.124, 4.196], [7.472, 1.994, 7.127], [13.644, 8.354, 5.094], [3.825, 6.798, 13.191], [11.854, 1.562, 9.949], [2.562, 5.853, 9.261], [0.763, 6.741, 1.589], [13.399, 6.034, 5.133], [6.891, 4.589, 13.572], [4.258, 12.443, 11.87], [2.244, 4.878, 1.596], [13.2, 14.184, 13.009], [13.676, 8.001, 12.881], [8.692, 9.854, 1.355], [4.363, 3.334, 11.053], [12.559, 3.819, 9.568], [2.481, 9.181, 7.454], [3.383, 0.622, 1.836], [3.555, 13.61, 6.547], [10.124, 4.043, 5.283], [0.011, 11.125, 7.822], [11.442, 5.917, 0.631], [10.323, 8.789, 7.984], [13.593, 9.839, 9.569], [8.57, 2.167, 2.307], [12.817, 8.736, 2.903], [4.632, 2.32, 0.96], [10.515, 10.085, 13.008], [9.422, 5.799, 10.137], [0.034, 13.983, 2.244], [8.05, 2.543, 10.942]], "Si": [[6.806, 8.782, 0.586], [10.523, 1.6, 1.296], [6.196, 2.806, 12.278], [4.149, 7.401, 9.868], [12.115, 3.775, 0.245], [5.684, 5.569, 5.657], [5.187, 8.167, 3.3], [13.598, 6.228, 14.352], [8.491, 5.584, 4.894], [7.435, 0.034, 5.916], [8.765, 14.368, 2.897], [5.978, 6.41, 12.518], [8.588, 9.095, 3.508]]}}, "structure_relaxed_by_dft": {"cubic_cell_side_angstrom": 14.457, "positions_angstrom": {"Se": [[3.707, 9.451, 2.114], [13.957, 2.792, 5.617], [10.529, 13.843, 1.682], [0.76, 3.859, 7.292], [3.525, 8.561, 11.76], [2.086, 12.318, 5.426], [5.866, 0.466, 4.191], [4.49, 4.53, 7.202], [9.667, 7.082, 3.595], [5.261, 10.391, 0.582], [8.398, 10.032, 7.304], [6.856, 13.316, 2.728], [7.458, 8.178, 12.852], [0.471, 6.397, 10.385], [8.719, 12.229, 8.251], [6.601, 12.791, 7.374], [5.984, 1.092, 13.833], [6.384, 6.962, 1.747], [6.686, 9.677, 4.378], [7.441, 6.771, 6.718], [11.005, 13.698, 12.253], [7.362, 0.573, 9.863], [12.481, 9.605, 14.178], [2.472, 4.081, 3.802], [9.404, 14.238, 5.222], [1.736, 2.158, 8.543], [2.985, 10.154, 5.425], [12.489, 11.945, 6.849], [11.903, 10.835, 2.978], [4.869, 2.304, 6.645], [10.578, 2.524, 13.704], [0.29, 13.437, 11.573], [1.216, 0.697, 0.604], [6.814, 4.457, 4.158], [12.879, 14.254, 6.84], [13.595, 7.576, 8.9], [9.891, 8.081, 9.966], [6.765, 11.763, 11.747], [5.985, 6.089, 10.31], [4.703, 8.627, 8.189], [0.56, 11.636, 1.706], [11.728, 5.55, 6.645], [11.086, 0.832, 8.0], [2.009, 11.687, 14.384], [0.831, 11.295, 12.371], [11.271, 4.961, 11.15], [10.161, 10.595, 4.592], [14.075, 4.191, 13.5], [3.655, 11.612, 9.731], [4.045, 7.008, 4.684], [2.718, 13.612, 8.856], [11.276, 11.637, 11.23], [12.437, 2.665, 2.206], [7.794, 13.83, 11.968], [2.881, 1.459, 11.804], [0.982, 2.374, 10.863], [1.289, 2.089, 4.218], [7.183, 2.015, 7.205], [13.806, 8.33, 5.0], [3.869, 6.805, 13.315], [11.911, 1.526, 10.062], [2.441, 5.846, 9.24], [0.845, 6.698, 1.577], [13.503, 6.026, 5.128], [6.928, 4.616, 13.637], [4.447, 12.181, 11.849], [2.205, 4.742, 1.582], [13.198, 14.085, 13.191], [13.893, 8.083, 13.0], [8.877, 9.814, 1.267], [4.289, 3.331, 11.211], [12.65, 3.75, 9.701], [2.45, 9.15, 7.5], [3.325, 0.604, 1.826], [3.528, 13.708, 6.671], [10.138, 4.176, 5.585], [14.394, 11.093, 7.971], [11.524, 5.999, 0.613], [10.328, 8.847, 7.769], [13.622, 9.79, 9.754], [8.597, 2.222, 2.38], [12.9, 8.724, 2.831], [4.638, 2.309, 1.04], [10.646, 9.985, 12.8], [9.434, 5.78, 9.922], [14.448, 14.011, 2.13], [8.011, 2.537, 10.994]], "Si": [[6.945, 8.8, 0.535], [10.563, 1.666, 1.372], [6.177, 2.836, 12.362], [4.07, 7.31, 9.938], [12.164, 3.833, 0.253], [5.702, 5.734, 5.652], [5.29, 8.273, 3.247], [13.7, 6.27, 14.415], [8.555, 5.722, 5.017], [7.288, 0.053, 5.974], [8.782, 0.04, 3.009], [6.003, 6.424, 12.58], [8.725, 9.185, 3.463]]}}, "run_times": ["melt and quench on a learned NEP in LAMMPS, and an anneal on PET-MAD-S 1.6, 6 runs (100 atoms): 997 to 1,093 s each on 4 vCPUs (AMD EPYC).", "r²SCAN+rVV10 relaxation in VASP, 6 runs (100 atoms): 405 to 2,034 s each on 16 vCPUs (AMD EPYC, Intel Xeon).", "r²SCAN response to a field in VASP, 4 runs (100 atoms): 1,431 to 2,639 s each on 16 vCPUs (AMD EPYC, Intel Xeon).", "r²SCAN+rVV10 force constants in VASP, 4 runs (100 atoms): 411 to 776 s each on 16 vCPUs (AMD EPYC, Intel Xeon).", "r²SCAN+rVV10 elastic constants in VASP, 6 runs (100 atoms): 743 to 1,345 s each on 16 vCPUs (AMD EPYC, Intel Xeon).", "HSE06 levels in VASP, 4 runs (100 atoms): 155 to 284 s each on 16 vCPUs (AMD EPYC, Intel Xeon).", "r²SCAN optical spectrum in VASP, 4 runs (100 atoms): 362 to 965 s each on 16 vCPUs (AMD EPYC, Intel Xeon)."]}